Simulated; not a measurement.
{"formula": "Zr3Mn6P5", "space_group": "Pmmn", "property": "orbital make-up of the electronic states", "method": {"name": "r²SCAN, with Löwdin's projections of the states", "program": "our DFT code", "known_error": "In our tests on 61 crystals, our DFT code and VASP agreed within 0.05 eV on a centre and 1 point on a share nine times in ten, but another choice of orbitals often changes a share by 10 to 60% of itself, and typically moves a centre by 0.1 eV, or by 0.3 for an early metal's d and 0.7 for a metal's p."}, "notes": ["Our DFT code projects the states on free atoms' orbitals, made orthogonal by Löwdin's method, and our own script averages over energy, so counts and shares are approximate.", "A shell's centre is the mean energy of the middle 80% of its filled states, over all its element's atoms, and its marks are the means around their 10% and 90% points. Its count includes its share of the bonds, so a formally empty shell has one too.", "Energies are from the Fermi level, and states are counted down to −12 eV, or −17 for Zr 4d and P 3p. A shell may have gaps between its marks, so its centre is a mean and needn't be a level. Weight in a distant band can pull a mark far out, and the centre too.", "Densities of states are of both spins, and are converged to about 5%, except beside narrow peaks and in dips. Those at the Fermi level are averaged over about 0.1 eV, so beside a steep edge they take in its tail.", "The rest of the states lies in shells that aren't named, such as most elements' outer s, or in no orbital, as between the atoms. Most metals' empty p shells aren't projected on, so their neighbours' counts and shares take in part of that weight.", "The remaining notes are on the crystal's structure and ground state.", "r²SCAN can give a metal moments that are too large, or that the real one lacks, and can choose the wrong order."], "values": {"filled_shells": {"Zr 4d": {"electrons_per_atom": 3.2, "centre_eV": -2.8, "lower_mark_eV": -7.7, "upper_mark_eV": -0.5}, "Mn 3d": {"electrons_per_atom": 5.9, "centre_eV": -2.45, "lower_mark_eV": -5.1, "upper_mark_eV": -0.7}, "P 3p": {"electrons_per_atom": 3.8, "centre_eV": -4.79, "lower_mark_eV": -6.6, "upper_mark_eV": -2.0}}, "states_at_the_fermi_level_per_eV_per_atom": 0.5, "mean_states_per_eV_per_atom_in_ranges_from_the_fermi_level": {"−1.5 to 0 eV": 0.71, "−0.3 to 0 eV": 0.49, "0 to 0.3 eV": 0.51, "0 to 1.5 eV": 0.61}, "shares_at_the_fermi_level_percent": {"Mn 3d": 58, "Zr 4d": 26, "P 3p": 8, "the rest": 8}, "states_at_the_fermi_level_per_eV_per_atom_of_its_element": {"Zr 4d": 0.6, "Mn 3d": 0.68, "P 3p": 0.11}}, "structure": {"origin_choice": 2, "cell": {"a": 3.536, "b": 11.636, "c": 9.606}, "sites": [["Zr", "2a", 0.25, 0.25, 0.2266], ["Zr", "4e", 0.25, 0.5956, 0.2571], ["Mn", "2b", 0.25, 0.75, 0.0168], ["Mn", "2b", 0.25, 0.75, 0.5277], ["Mn", "4e", 0.25, 0.0812, 0.4921], ["Mn", "4e", 0.25, 0.56, 0.9085], ["P", "2a", 0.25, 0.25, 0.6333], ["P", "4e", 0.25, 0.1303, 0.9523], ["P", "4e", 0.25, 0.5787, 0.6677]], "relaxed_in": "r²SCAN", "starting_structure": "a calculated one from the Alexandria database"}, "ground_state": {"method": "r²SCAN", "program": "our DFT code", "energy_above_hull_meV_per_atom": 97, "magnetic_order": "ferrimagnetic"}, "notes_on_the_results": {"notes": ["Within 1.5 eV of the Fermi level the density of states, per eV and atom and averaged over about 0.1 eV, is highest (0.97) at the lower end of that range. Within 1.5 eV of the Fermi level it is lowest (0.47) at −0.25 eV."]}, "run_times": {"this_property": ["Our DFT code, r²SCAN single point with density of states (28 atoms, 120 k-points, 798-point k-mesh for the density of states, spin-polarised): 13 min on 16 vCPUs (Intel Xeon)."]}}